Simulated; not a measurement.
{"film": "ZrAl3", "face": "D0₂₃-ZrAl₃(110)", "precursor": "ZrF4", "co_reactants": ["Al(N(CH3)2)3", "H2"], "about": "A calculated cycle of thermal atomic layer deposition (ALD), in growth on one face of the film itself, so it says nothing of nucleation on another material. Its values are calculated, and use a measurement only where they say so. The precursor and the process may never have been tried, and volatility wasn't calculated. * marks an adsorbed species, (g) a gas and (s) a solid. Formulas show which atoms are joined, and no multiple bonds.", "caveat": "In rev-vdW-DF2's tests of this slab with Cl, CO and an adatom, a finer k-mesh than the energies' moved an energy of adsorption by up to 0.03 eV (1.9%), a wider cell (where the site was the same) by 0.01 eV (0.7%), and more held layers by 0.05 eV (3.6%), where the percentages are of those energies' mean size. The film is taken to be this form of the crystal, though it may grow in another, or be amorphous.", "series": ["Thermal ALD on D0₂₃-ZrAl₃(110) with Al(N(CH3)2)3 and then H2, in which the metal's precursor changes", "Thermal ALD on D0₂₃-ZrAl₃(110) from ZrF4, in which the co-reactant changes", "Thermal ALD from ZrF4 and Al(N(CH3)2)3 and then H2, in which the film or its face changes"], "conditions": "ZrF4 at 10 Pa for 2 s, then Al(N(CH3)2)3 at 100 Pa for 10 s, then H2 at 100 Pa for 10 s, each followed by 5 s in vacuum. Single ZrF4 units are in equilibrium with larger molecules, which are taken to land as such units with no barrier. Single Al(N(CH3)2)3 units are in equilibrium with larger molecules, which are taken to land as such units with no barrier.", "method": {"slab": "The slab was cut from the crystal at rev-vdW-DF2's lattice (a = 4.007, c = 17.296 Å), and is 8.6 Å thick, with its lowest 57% of atoms held and Al outermost. In rev-vdW-DF2 it had the lowest surface energy of 26 endings of 5 low-index faces that aren't polar, each in its smallest cell, at chemical potentials midway between those of the film's equilibria with its two neighbouring solids.", "dft": "Plane-wave PAW DFT in our DFT code. Each adsorbed fragment and each step was calculated alone on a slab about 11 to 14 Å wide. Learned potentials proposed poses and paths, and rev-vdW-DF2 gave the structures and the adsorbates' harmonic vibrations. r²SCAN+rVV10, optB88-vdW and RPBE are single points on those. optB88-vdW is close kin to rev-vdW-DF2, so their agreement shows little. RPBE has no dispersion, and can leave a molecule unbound on those structures, which acts as a false barrier to its landing, so its kinetics means little for bulky precursors.", "network": "The steps were listed by rule: the loss of each ligand, the scissions of small fragments, chosen transfers of H and of ligands, and the ways to volatile products. A step outside that list may be faster. A metal complex or silane that any of our cycles doses is taken only in the pose in which it lands, even where a step makes it on the face. Some have a form that is lower by 0.2 to about 2 eV, so such a step can be far too slow. A larger ligand breaks down only by the one or two routes that a rough search with the learned potential PET-MAD found easiest, and takes H in one order. That choice matters: for one Ru precursor, adding other cycles' carbon fragments cut the growth 7 to 600 times, and the precursor's own deposition thousands of times. The co-reactant by itself runs on all this cycle's steps, which depend on the precursor's ligands, so its own deposit, and whether growth counts as self-limited, can differ greatly between cycles on one face.", "rates": "Harmonic transition-state theory, on the adsorbates' own modes less a saddle's lowest, with those under 50 cm⁻¹ raised to that, and ideal gases with their full entropy. There's no tunnelling, and equivalent paths count once. Diffusion and a molecule's landing in its adsorbed state are assumed to have no barrier. An atom joins or leaves a solid, with no barrier, as a bare adatom. On a flat face a lone one usually lies well above the solid, so the last ligand may leave more easily at a real step or island. A metal atom can also do so with one of the face's O, as at a kink, and in a further run with one halogen. Either can give etching, which may or may not be real. Where DFT's layers of a compound film's own elements, or of Al or Zn, gather into islands, atoms also pass straight between those and the solids, which can speed etching as well as growth, though a step's values are a lone adatom's. Other atoms first have to leave theirs.", "simulation": "Our own mean-field rate equations, with 15 sites a nm² and nothing fitted to measurements, ran from the clean face for up to 100 cycles. Residues can go on building up for thousands, so even a growth that isn't marked as still changing may later fall, or stop. By-products never return, one with a metal, Si or B but no C or H leaves no faster than its vapour pressure in that functional allows (where it isn't also a reactant, and the calculated solids and 100 Pa of O2 can make it up; RPBE's is often many powers of ten above the others', and can give false etching), and the face keeps its structure. In a cycle, residues stay on top and block the face, and a solid that their chemical potentials favour is only noted. The precursor was also run by itself, on the steps that all its cycles on this face share, and once more with its metal's carbides, nitrides, oxides and phosphides free to grow and one atomic layer of the film within reach. Any carbon of its own can also become graphite, with no barrier, in a third such run, and in no other. In those three its own O, and its N except on a nitride, are crowded as its other fragments are. No other solid has a surface of its own, so the model can miss the growth of an oxide that ends a real window. The cycles ended sooner only where they repeated exactly, or were very slow to integrate. Any others are marked as still changing if their deposit varied by over 5% plus 0.005 atoms a nm² in the last 30, unless they swing. A swing's mean can depend on the time steps. The metal and each calculated compound of the film's two elements can grow, with no barrier to nucleation or to mixing, though a bare metal atom reaches a compound only through its pure solid, and one atomic layer of the earlier film can react in each cycle, or in the whole of a reactant's run by itself. Many windows rest on that depth. Bare foreign adatoms that are under 1e-20 a site name no solid, unless the face also holds islands of them, or bare carbon chains.", "crowding": "A fragment's binding weakens as in DFT's layers of it, or of one with the same two or more atoms other than H, and steeply beyond the densest, which a small cell can make too sharp for a large ligand. Any other, and NH3, is raised by the layer's spreading pressure times its van der Waals footprint, and if it's volatile by at most its binding. Any attraction in DFT's layers is left out, unless single atoms gather into islands. A gas with a calculated vapour pressure counts as volatile above 1e-4 Pa, a sharp switch that can itself start or stop the growth. Only this cycle's own layers lend their curves, so another cycle on this face may crowd the same fragment differently. A molecule that may lie on top of the layer takes almost no room, so one that evaporates slowly can pile up past a layer. A metal complex's saddle is raised as its reactants are, and any other by the mean of its two sides. There are no hydrogen bonds between unlike species, so NH3 and H2O are hindered too much. In 5678 of our rev-vdW-DF2 calculations of a fragment or a saddle in a layer of another, made after this rule was chosen, the mean rise was 0.52 eV, and 0.80 eV by this rule, whose mean error was 0.50 eV (77% of the rises' mean size). 40% of those layers were of O, CO, Cl or F, and 75% on pure metals. A full layer can jam, since a step's products need their whole size in it, which can give a false lack of growth. Growth can be very sensitive to those sizes: making one residue 7% smaller cut one cycle's a hundredfold, and giving fragments that differ only in H their own sizes, in place of one, moved some onsets by over 200 K, in several functionals alike. The model also assumes that H crowds only H, that bare metal atoms crowd only each other, that a co-reactant's own O, N, halogen, Si, B, Al or Zn species crowd only each other (but for O beside a halide or oxide precursor), and that all the rest crowd each other. In DFT's layers those groups do crowd each other. The assumption stands in for a real layer's defects and for reactions on top of it, so the groups' amounts can add up to more than a real face holds. One further run has a single group. Where a layer was calculated in two cells, and its lone fragment binds more strongly in the wider one than in the narrower, that gain is left out, as is any smaller repulsion."}, "checks_against_measurements": ["This model missed our pass mark against published processes (70% of each outcome right, and temperatures within 50 K, better than guessing their median and 75% in order). So did an earlier version, whose cases guided its changes. It ran at its own doses, on flat faces, and is fitted to no case, but wasn't built blind to any. Growth counted, self-limited or not, at any temperature that the paper tried, unless one foreign solid stayed favoured. The figures are rev-vdW-DF2's. Its new cases are too few for a pass. Of 6 processes that grew the metal, it grew it in 3, but all of those are just old cases with one more dose. In 6 that grew an oxide or a nitride, it grew no metal, but nothing else either. For 7 precursors, its temperatures of decomposition were a mean 219 K from the published ones (42% of the absolute temperature; +162 K with its sign), or 120 K (23%; +40 K) if their carbon can become graphite, against 85 K for guessing their median. Many of the published ones are only upper bounds, and one is disputed. On the old cases, which are no test of the changes, it grew the metal in 19 of the 24 that did (RPBE in 4, and rev-vdW-DF2 in 2 if every adsorbate crowds every other), and wrongly in 3 of the 11 that didn't. It was off by 78 K (16%; +58 K) in 18 lowest reported temperatures of growth, against 47 K for guessing, and by 267 K (50%; +255 K) in 8 of decomposition, or 126 K (24%; +37 K) with graphite, against 86 K. Temperatures outside 50 to 650 °C count as those ends, and without graphite 9 of the 15 precursors didn't decompose below 650 °C. Most of the processes that grew the metal burn the ligands of Ru, Rh or Ir, and none confirms the model's growth from a chloride, or of a silicide or an aluminide.", "The model also missed our pass mark on published processes for Co, Cu, Ni, Pt, W and four nitrides, with no silicide or aluminide among them. They were listed beforehand, but the model was then changed after runs on closely related cycles, and a few weren't calculated. In rev-vdW-DF2 it grew the metal in 13 of 15 that did (7 if every adsorbate crowds every other, and 4 in RPBE), though two of those were only a Cu precursor's own decomposition. The count stayed at 13 until more of nitrogen's steps were added, which made it 14, but that came after these results had been seen, so the gain is no test. It grew the metal in just 2 of 12 more that had been set aside as poorer tests. It grew a conducting nitride in 2 of 10 that did, and only from 450 °C. Of 28 that gave an oxide, another nitride or nothing, it wrongly grew the conductor in 11 (4 with that crowding), and nothing in 14. With O₂ or O₃ as the only co-reactant, all 12 processes of Co, Cu, Ni and W really gave oxides, but it gave the metal in 7. It was off by a mean 122 K (23% of the absolute temperature; +89 K with its sign) in 11 lowest reported temperatures of growth, most of all on the nitrides, against 79 K for guessing their median. In 11 temperatures of decomposition, many only bounds and none on Cu or Ni, it was off by 264 K (51%; +264 K), or 135 K (26%; +84 K) with graphite, against 66 K. Those figures count as 650 °C the 2 that didn't grow below that, and the 7 that didn't decompose (1 with graphite).", "Against the tabulated enthalpies of 26 whole reactions of 12 precursors (halides, carbonyls and RuO₄), for each molecule of precursor, the mean absolute error was 1.57 eV (47% of the mean size) in rev-vdW-DF2, 1.59 (47%) in r²SCAN+rVV10, 1.94 (57%) in optB88-vdW and 1.76 (52%) in RPBE. Every one was too far uphill in every method, so the methods' spread doesn't show this error. VASP repeated three of them in all but RPBE, and was a further 0.05 to 0.36 eV uphill (2% to 13% of the error). In rev-vdW-DF2, 93 differences between them of over 0.3 eV (5.1 on average) were 15% off, and 95% had the right sign. So rev-vdW-DF2 missed our pass mark (0.5 eV and 15%). For 3 that burn two precursors' ligands, the mean absolute error was 5.53 eV (8.9% of the mean size) in rev-vdW-DF2, 4.46 (7.1%) in r²SCAN+rVV10, 5.67 (9.1%) in optB88-vdW and 4.88 (7.8%) in RPBE. So rev-vdW-DF2 missed our pass mark (the same).", "Against 15 barriers of small molecules on Ru, Rh, Ir and NiAl, derived from measurements (three are those of functionals that match molecular beams, one of them RPBE), the mean absolute error was 0.41 eV (46% of the mean size) in rev-vdW-DF2, 0.50 (55%) in r²SCAN+rVV10, 0.35 (39%) in optB88-vdW and 0.16 (18%) in RPBE. On average rev-vdW-DF2 put the 7 from the gas 0.56 eV (77%) too low, the 5 splittings on the surface 0.29 eV (31%) too low and the 3 recombinations 0.28 eV (22%) too high. In rev-vdW-DF2, 29 differences between them of over 0.2 eV (0.87 on average) were 58% off, and 86% had the right sign. So rev-vdW-DF2 missed our pass mark (0.2 eV and 25%, with differences under 50% off and 85% right in sign). RPBE met it. Trends between faces are barely tested. No measured case had a halogen, a precursor or a large ligand, or was on Mo or a silicide.", "Against 9 binding energies of H, O and small molecules on Ru, Rh and Ir, derived from measurements, the mean absolute error was 0.33 eV (29% of the mean size) in rev-vdW-DF2, 0.49 (43%) in r²SCAN+rVV10, 0.33 (29%) in optB88-vdW and 0.29 (25%) in RPBE. In rev-vdW-DF2, all of them were too strong. RPBE's error is mostly that of NH₃ and two alkanes, which it binds too weakly or not at all. In rev-vdW-DF2, 7 differences between them of over 0.2 eV (0.61 on average) were 25% off, and 100% had the right sign. So rev-vdW-DF2 missed our pass mark (0.2 eV and 25%, with differences under 50% off and 85% right in sign). Trends between faces are barely tested. No measured case had a halogen, a precursor or a large ligand, or was on Mo or a compound."], "this_network": {"fragments": 67, "steps": {"with a saddle": 109, "with no saddle on their lowest proposed path": 1, "dropped, since a fragment of theirs falls apart by itself": 1}, "layers": 16}, "how_steps_are_given": "Each functional's list is the reaction energy and the barrier (electronic, in eV), and log10 of the rate constant per second at 200, 300 and 400 °C. All are for the bare face, and count from reactants that lie apart, so crowding changes them. A rate is the constant times each reactant's coverage, and a landing's is for one site at its dose's pressure. The bonds and the prefactor are rev-vdW-DF2's, and the prefactor goes with the electronic barrier at 300 °C. The lists of fastest steps rank only scissions, chosen transfers and desorption, and not additions or most other reverse steps, which may be faster.", "cycle": {"simulation": "rev-vdW-DF2's at 325 °C", "outcome": "growth, off the film's composition, with solid AlN favoured; the deposit rises steeply with a longer dose of Al(N(CH3)2)3, to several layers", "its last cycle's balance for each Zr atom, to two figures, without traces but with side reactions, which an endless supply of gas can make huge": "74 [Al(N(CH3)2)3]2(g) + 1500 Al(N(CH3)2)3(g) + ZrF4(g) → 0.99 ZrAl3(s) + 83 Al(s) + 1600 AlH(N(CH3)2)2(g) + 0.08 AlH2(N(CH3)2)(g) + 4 AlF(g) + 0.29 HN(CH3)2(g) + 1800 CH3NCH2(g) + 0.28 C2H4(g) + 2.8 C2H2(g) + 6.1 HCN(g) + 140 H2(g)", "route": "One closed route along that cycle's net flows, for one unit of ZrAl3. Others run beside it, so its net reaction needn't be the balance. On balance this route takes up no H2.", "net": {"reaction": "7/2 [Al(N(CH3)2)3]2(g) + ZrF4(g) → ZrAl3(s) + 4 AlF(g) + 21 CH3NCH2(g) + 21/2 H2(g)", "electronic energy, and free energy at 200, 300 and 400 °C with each gas at 1 bar, in eV": {"rev-vdW-DF2": [41.69, 14.43, 9.61, 4.78], "r²SCAN+rVV10": [46.93, 19.66, 14.84, 10.01], "optB88-vdW": [42.85, 15.59, 10.77, 5.94], "RPBE": [32.27, 5.01, 0.19, -4.65]}, "agreement": "The functionals agree on the sign at 300 °C, where they differ by up to 14.65 eV, or 165% of its mean size."}, "doses": [{"dose": "ZrF4", "sum": "ZrF4(g) + 7 Al* → ZrAl3(s) + 4 AlF(g)", "steps": [{"step": "ZrF4(g) → ZrF4*", "rev-vdW-DF2": [-2.19, 0.0, 3.8, 3.8, 3.7], "r²SCAN+rVV10": [-2.58, 0.0, 3.5, 3.7, 3.7], "optB88-vdW": [-2.27, 0.0, 3.8, 3.8, 3.7], "RPBE": [-1.07, 0.0, 3.8, 3.8, 3.7]}, {"step": "ZrF4* → ZrF3* + F*", "rev-vdW-DF2": [0.73, 1.06, 2.7, 4.7, 6.1], "r²SCAN+rVV10": [0.76, 1.22, 1.0, 3.3, 4.9], "optB88-vdW": [0.75, 1.09, 2.4, 4.4, 5.8], "RPBE": [0.52, 0.83, 5.1, 6.7, 7.8], "bonds_at_the_saddle": "Zr–F 3.35 Å", "log10_prefactor": 14.0}, {"step": "ZrF3* → ZrF2* + F*", "rev-vdW-DF2": [-0.03, 0.7, 5.7, 7.0, 8.0], "r²SCAN+rVV10": [0.0, 0.81, 4.6, 6.1, 7.2], "optB88-vdW": [0.0, 0.69, 5.8, 7.1, 8.0], "RPBE": [-0.06, 0.63, 6.5, 7.7, 8.5], "bonds_at_the_saddle": "Zr–F 3.90 Å", "log10_prefactor": 13.2}, {"step": "ZrF2* → ZrF* + F*", "rev-vdW-DF2": [0.15, 0.91, 3.3, 5.0, 6.2], "r²SCAN+rVV10": [0.18, 1.05, 1.9, 3.8, 5.2], "optB88-vdW": [0.15, 0.88, 3.7, 5.3, 6.4], "RPBE": [0.12, 0.82, 4.3, 5.8, 6.9], "bonds_at_the_saddle": "Zr–F 3.91 Å", "log10_prefactor": 13.0}, {"step": "ZrF* → Zr* + F*", "rev-vdW-DF2": [0.7, 1.42, -2.9, -0.3, 1.6], "r²SCAN+rVV10": [0.66, 1.47, -3.5, -0.7, 1.2], "optB88-vdW": [0.7, 1.38, -2.5, 0.0, 1.8], "RPBE": [0.84, 1.51, -3.9, -1.1, 0.9], "bonds_at_the_saddle": "Zr–F 4.03 Å", "log10_prefactor": 12.2}, {"step": "Al* + F* → AlF*", "times": "4", "rev-vdW-DF2": [0.29, 0.55, 7.1, 8.1, 8.8], "r²SCAN+rVV10": [0.26, 0.7, 5.6, 6.8, 7.8], "optB88-vdW": [0.28, 0.52, 7.5, 8.4, 9.1], "RPBE": [0.17, 0.51, 7.6, 8.5, 9.2], "bonds_at_the_saddle": "Al–F 2.50 Å", "log10_prefactor": 13.0}, {"step": "AlF* → AlF(g)", "times": "4", "rev-vdW-DF2": [1.65, 1.65, -1.4, 1.5, 3.5], "r²SCAN+rVV10": [2.15, 2.15, -6.7, -2.9, -0.2], "optB88-vdW": [1.55, 1.55, -0.3, 2.4, 4.3], "RPBE": [1.51, 1.51, 0.1, 2.8, 4.6], "log10_prefactor": 16.0}, {"step": "Zr* → Zr(s)", "reaction_energy_eV": {"rev-vdW-DF2": -0.55, "r²SCAN+rVV10": -0.43, "optB88-vdW": -0.56, "RPBE": -0.34}}, {"step": "1/3 Zr(s) + Al* → 1/3 ZrAl3(s)", "times": "3", "reaction_energy_eV": {"rev-vdW-DF2": -0.68, "r²SCAN+rVV10": -0.76, "optB88-vdW": -0.66, "RPBE": -0.64}}]}, {"dose": "Al(N(CH3)2)3", "sum": "7/2 [Al(N(CH3)2)3]2(g) → 7 Al* + 21 CH3NCH2(g) + 21/2 H2(g)", "steps": [{"step": "[Al(N(CH3)2)3]2(g) → 2 Al(N(CH3)2)3*", "times": "7/2", "rev-vdW-DF2": [-3.89, 0.0, 4.7, 4.6, 4.3], "r²SCAN+rVV10": [-4.02, 0.0, 4.7, 4.6, 4.5], "optB88-vdW": [-3.81, 0.0, 4.7, 4.6, 4.5], "RPBE": [-1.46, 0.0, -0.3, -1.7, -2.7]}, {"step": "Al(N(CH3)2)3* → Al(N(CH3)2)2* + N(CH3)2*", "times": "7", "rev-vdW-DF2": [-0.73, 0.57, 6.3, 7.3, 8.1], "r²SCAN+rVV10": [-0.74, 0.62, 5.8, 6.9, 7.7], "optB88-vdW": [-0.65, 0.61, 5.8, 7.0, 7.8], "RPBE": [-0.89, 0.6, 6.0, 7.1, 7.9], "bonds_at_the_saddle": "Al–N 2.85 Å", "log10_prefactor": 12.4}, {"step": "Al(N(CH3)2)2* → Al(N(CH3)2)* + N(CH3)2*", "times": "7", "rev-vdW-DF2": [0.03, 0.88, 4.6, 6.2, 7.3], "r²SCAN+rVV10": [-0.01, 0.99, 3.3, 5.1, 6.4], "optB88-vdW": [0.06, 0.87, 4.7, 6.3, 7.4], "RPBE": [0.03, 0.84, 5.0, 6.5, 7.6], "bonds_at_the_saddle": "Al–N 3.17 Å", "log10_prefactor": 13.9}, {"step": "Al(N(CH3)2)* → Al* + N(CH3)2*", "times": "7", "rev-vdW-DF2": [-0.59, 0.61, 7.8, 8.9, 9.6], "r²SCAN+rVV10": [-0.6, 0.76, 6.2, 7.6, 8.6], "optB88-vdW": [-0.57, 0.59, 8.0, 9.1, 9.8], "RPBE": [-0.58, 0.48, 9.1, 10.0, 10.6], "bonds_at_the_saddle": "Al–N 3.12 Å", "log10_prefactor": 14.2}, {"step": "N(CH3)2* → CH3NCH2* + H*", "times": "21", "rev-vdW-DF2": [0.98, 1.55, -1.7, 1.0, 2.8], "r²SCAN+rVV10": [1.07, 1.67, -3.0, -0.1, 1.9], "optB88-vdW": [0.95, 1.49, -1.1, 1.4, 3.3], "RPBE": [1.18, 1.46, -0.7, 1.8, 3.5], "bonds_at_the_saddle": "C–H 2.05 Å", "log10_prefactor": 14.6}, {"step": "CH3NCH2* → CH3NCH2(g)", "times": "21", "rev-vdW-DF2": [1.59, 1.59, 1.7, 4.6, 6.5], "r²SCAN+rVV10": [1.68, 1.68, 0.8, 3.8, 5.9], "optB88-vdW": [1.64, 1.64, 1.2, 4.1, 6.2], "RPBE": [0.67, 0.67, 11.6, 12.7, 13.1], "log10_prefactor": 18.6}, {"step": "2 H* → H2*", "times": "21/2", "note": "Its top is the highest of several saddles.", "rev-vdW-DF2": [0.5, 1.0, 2.9, 4.7, 6.0], "r²SCAN+rVV10": [0.6, 1.1, 1.8, 3.8, 5.2], "optB88-vdW": [0.48, 1.07, 2.1, 4.1, 5.5], "RPBE": [0.38, 1.03, 2.6, 4.5, 5.8], "bonds_at_the_saddle": "H–H 1.08 Å", "log10_prefactor": 13.5}, {"step": "H2* → H2(g)", "times": "21/2", "rev-vdW-DF2": [0.06, 0.06, 11.4, 11.4, 11.3], "r²SCAN+rVV10": [0.05, 0.05, 11.5, 11.4, 11.4], "optB88-vdW": [0.07, 0.07, 11.3, 11.3, 11.2], "RPBE": [-0.01, 0.0, 12.1, 11.9, 11.8], "log10_prefactor": 11.9}]}]}, "competing_reactions": {"fastest_steps_of_each_reactant_and_ligand": {"ZrF4*": [{"step": "Al(N(CH3)2)2* + ZrF4* → Al(N(CH3)2)2F* + ZrF3*", "rev-vdW-DF2": [0.4, 0.85, 4.1, 5.7, 6.8], "r²SCAN+rVV10": [0.37, 0.84, 4.1, 5.7, 6.9], "optB88-vdW": [0.37, 0.83, 4.3, 5.8, 6.9], "RPBE": [0.29, 0.84, 4.2, 5.8, 6.9], "bonds_at_the_saddle": "Zr–F 2.49 Å, Al–F 2.29 Å", "log10_prefactor": 13.1}, {"step": "ZrF4* → ZrF3* + F*", "values": "as above"}, {"step": "ZrF4* + Al* → ZrF3* + AlF*", "note": "Its top is the highest of several saddles.", "rev-vdW-DF2": [1.01, 1.27, -0.6, 1.7, 3.4], "r²SCAN+rVV10": [1.02, 1.37, -1.7, 0.9, 2.7], "optB88-vdW": [1.03, 1.26, -0.5, 1.8, 3.5], "RPBE": [0.69, 1.25, -0.4, 1.9, 3.6], "bonds_at_the_saddle": "Zr–F 3.41 Å, F–Al 1.69 Å", "log10_prefactor": 12.9}, {"step": "ZrF4* → ZrF4(g)", "rev-vdW-DF2": [2.19, 2.19, -4.8, -0.9, 1.8], "r²SCAN+rVV10": [2.58, 2.58, -9.0, -4.4, -1.2], "optB88-vdW": [2.27, 2.27, -5.7, -1.7, 1.1], "RPBE": [1.07, 1.07, 7.1, 8.9, 10.2], "log10_prefactor": 18.3}], "Al(N(CH3)2)3*": [{"step": "Al(N(CH3)2)3* → Al(N(CH3)2)2* + N(CH3)2*", "values": "as above"}, {"step": "Al(N(CH3)2)3* + ZrF4* → Al(N(CH3)2)3F* + ZrF3*", "rev-vdW-DF2": [0.94, 1.59, -3.1, -0.1, 2.0], "r²SCAN+rVV10": [0.97, 1.7, -4.3, -1.1, 1.2], "optB88-vdW": [0.88, 1.54, -2.6, 0.3, 2.4], "RPBE": [0.88, 1.45, -1.6, 1.1, 3.0], "bonds_at_the_saddle": "Zr–F 3.40 Å, Al–F 2.02 Å", "log10_prefactor": 13.9}, {"step": "Al(N(CH3)2)3* → Al(N(CH3)2)3(g)", "rev-vdW-DF2": [2.89, 2.89, -10.4, -5.2, -1.5], "r²SCAN+rVV10": [3.07, 3.07, -12.2, -6.7, -2.8], "optB88-vdW": [2.92, 2.92, -10.7, -5.4, -1.7], "RPBE": [1.16, 1.16, 8.1, 10.1, 11.5], "log10_prefactor": 20.3}], "H2*": [{"step": "H2* → H2(g)", "values": "as above"}, {"step": "H2* → 2 H*", "note": "Its top is the highest of several saddles.", "rev-vdW-DF2": [-0.5, 0.49, 5.4, 6.1, 6.6], "r²SCAN+rVV10": [-0.6, 0.51, 5.2, 6.0, 6.5], "optB88-vdW": [-0.48, 0.59, 4.4, 5.3, 5.9], "RPBE": [-0.38, 0.65, 3.7, 4.7, 5.4], "bonds_at_the_saddle": "H–H 1.08 Å", "log10_prefactor": 10.4}, {"step": "H2* + F* → HF* + H*", "note": "Its lowest proposed path had no saddle. Any further barrier is the height of a pose on that path over the lowest one.", "rev-vdW-DF2": [1.38, 1.52, -5.4, -2.5, -0.5], "r²SCAN+rVV10": [1.42, 1.57, -6.0, -3.0, -0.8], "optB88-vdW": [1.49, 1.63, -6.6, -3.5, -1.3], "RPBE": [1.34, 1.53, -5.5, -2.6, -0.5], "log10_prefactor": 10.9}], "N(CH3)2*": [{"step": "N(CH3)2* → CH3NCH2* + H*", "values": "as above"}, {"step": "N(CH3)2* → CH3N* + CH3*", "rev-vdW-DF2": [-0.1, 2.13, -7.3, -3.5, -0.8], "r²SCAN+rVV10": [-0.07, 2.31, -9.1, -5.0, -2.1], "optB88-vdW": [-0.21, 2.08, -6.7, -3.0, -0.4], "RPBE": [-0.07, 2.15, -7.4, -3.6, -0.9], "bonds_at_the_saddle": "N–C 2.25 Å", "log10_prefactor": 15.3}]}, "the_precursor_alone": {"about": "One dose and purge of the precursor on the clean face at 400 °C, in rev-vdW-DF2's simulation.", "gases_given_off_less_taken_up_per_nm2": {"AlF(g)": 2.2, "ZrF4(g)": -0.69, "AlF3(g)": 0.093}, "left_on_each_nm2": {"F*": 0.26}, "one_of_its_routes": "6 ZrAl3(s) + ZrF4(g) → 7 ZrAl2(s) + 4 AlF(g)", "steps": [{"step": "ZrF4(g) → ZrF4*", "values": "as above"}, {"step": "ZrF4* → ZrF3* + F*", "values": "as above"}, {"step": "ZrF3* → ZrF2* + F*", "values": "as above"}, {"step": "ZrF2* → ZrF* + F*", "values": "as above"}, {"step": "ZrF* → Zr* + F*", "values": "as above"}, {"step": "Zr* → Zr(s)", "values": "as above"}, {"step": "ZrAl3(s) → ZrAl2(s) + Al*", "times": "6", "reaction_energy_eV": {"rev-vdW-DF2": 0.38, "r²SCAN+rVV10": 0.33, "optB88-vdW": 0.37, "RPBE": 0.32}}, {"step": "1/2 Zr(s) + Al* → 1/2 ZrAl2(s)", "times": "2", "reaction_energy_eV": {"rev-vdW-DF2": -0.83, "r²SCAN+rVV10": -0.98, "optB88-vdW": -0.8, "RPBE": -0.8}}, {"step": "Al* + F* → AlF*", "times": "4", "values": "as above"}, {"step": "AlF* → AlF(g)", "times": "4", "values": "as above"}]}, "by_thermodynamics": {"about": "Each reactant's most favourable overall reaction by itself or with the film, whatever its rate, among the calculated solids and this network's gases, by rev-vdW-DF2's free energy at 300 °C.", "ZrF4": {"reaction": "10/3 ZrAl3(s) + ZrF4(g) → 13/3 ZrAl2(s) + 4/3 AlF3(s)", "electronic energy, and free energy at 200, 300 and 400 °C with each gas at 1 bar, in eV": {"rev-vdW-DF2": [-2.76, -1.52, -1.28, -1.04], "r²SCAN+rVV10": [-3.92, -2.67, -2.43, -2.2], "optB88-vdW": [-3.13, -1.89, -1.65, -1.41], "RPBE": [-1.26, -0.02, 0.22, 0.46]}, "agreement": "The functionals disagree on the sign at 300 °C, where they differ by up to 2.65 eV, or 190% of its mean size."}, "Al(N(CH3)2)3": {"reaction": "60/13 ZrAl3(s) + [Al(N(CH3)2)3]2(g) → 32/13 Al4C3(s) + 6 AlN(s) + 60/13 ZrC(s) + 18 H2(g)", "electronic energy, and free energy at 200, 300 and 400 °C with each gas at 1 bar, in eV": {"rev-vdW-DF2": [-12.5, -25.34, -27.14, -29.0], "r²SCAN+rVV10": [-13.19, -26.04, -27.84, -29.7], "optB88-vdW": [-15.01, -27.85, -29.66, -31.51], "RPBE": [-6.61, -19.45, -21.25, -23.11]}, "agreement": "The functionals agree on the sign at 300 °C, where they differ by up to 8.41 eV, or 32% of its mean size."}, "H2": "none"}, "decomposition_in_the_gas": {"method": "Single points in Gaussian bases in our DFT code, on PBE0-D3(BJ) structures, for the single steps that a search with the learned potential OrbMol-v2 found likeliest. Saddles have transition-state theory's rates, and bonds that break without one a ceiling, from rejoining at every collision. The rates are for 10 Pa of the vapour in 100 Pa of N2, and are forward ones alone, so less is lost where the products rejoin. Surfaces, chains and routes of several steps aren't counted, and can be far faster. Against 5 measured rates of silanes' and aluminium alkyls' eliminations at high pressure, the rates were off by a mean factor of 18.1 in ωB97M-V, 19.8 in PBE0-D3(BJ) and 86.0 in r²SCAN-D4. As free-energy barriers, in ωB97M-V, 8 differences between them of over 0.2 eV (0.68 on average) were 29% off, and 100% had the right sign. So ωB97M-V missed our pass mark (tenfold, with differences under 50% off and 85% right in sign). No transition metal's rate was checked, nor the slowing at low pressure. These rates aren't in the simulation.", "ZrF4": {"fastest_at_400_°C": "ZrF4 → ZrF3 + F", "log10 of a ceiling on the calculated channels' forward rate per second at 200, 300 and 400 °C": {"ωB97M-V": [-54.4, -41.9, -33.3], "PBE0-D3(BJ)": [-52.9, -40.7, -32.3], "r²SCAN-D4": [-54.2, -41.8, -33.2], "ωB97M(2)": [-54.0, -41.6, -33.0], "CCSD(T)": [-54.4, -41.8, -33.2]}, "notes_on_the_results": {"doubts": ["The splitting of Zr2F8 isn't counted as decomposition. In ωB97M-V, 6.75% of the formula units in 10 Pa are single ZrF4 at 100 °C, and 100% at 400 °C. The total lacks their reactions with each other, and the oligomers' own channels."]}}, "Al(N(CH3)2)3": {"fastest_at_400_°C": "Al(N(CH3)2)3 → AlH(N(CH3)2)2 + CH3NCH2", "doubts": ["These are the rates of the route through single Al(N(CH3)2)3 alone, and neither the vapour's rate nor a ceiling on it: at 300 °C it's mostly oligomers, which may decompose far faster by themselves.", "Some of these results are doubtful; see the notes after them."], "log10 of the calculated channels' forward rate per second at 200, 300 and 400 °C": {"ωB97M-V": [-10.5, -5.0, -1.2], "PBE0-D3(BJ)": [-9.6, -4.3, -0.5], "r²SCAN-D4": [-8.3, -3.2, 0.4], "ωB97M(2)": [-10.5, -5.0, -1.2], "CCSD(T)": [-10.8, -5.3, -1.4]}, "notes_on_the_results": {"doubts": ["The splitting of Al2(N(CH3)2)6 isn't counted as decomposition. In ωB97M-V, under 0.1% of the formula units in 10 Pa are single Al(N(CH3)2)3 at 100 °C, and 16.8% at 400 °C. The total lacks their reactions with each other, and the oligomers' own channels."]}}, "H2": {"fastest_at_400_°C": "H2 → 2 H", "log10 of a ceiling on the calculated channels' forward rate per second at 200, 300 and 400 °C": {"ωB97M-V": [-39.8, -31.6, -25.8], "PBE0-D3(BJ)": [-38.0, -30.1, -24.5], "r²SCAN-D4": [-39.4, -31.3, -25.6], "ωB97M(2)": [-39.8, -31.6, -25.8], "CCSD(T)": [-40.2, -31.9, -26.1]}}}}, "simulated_growth": {"about": "Simulated every 25 °C. Growth is the metal's atoms a nm² in the last cycle, and counts from 0.15. It's unlimited, as in chemical vapour deposition, if it's over 30 or if a dose of the precursor by itself still deposits over a quarter as much after 200 to 1,900 s of it, on the shared steps, which lack any traps or routes that this cycle's add. That deposit may then still be changing, by tenfold or more. What one reactant deposits otherwise is named at about that share, and etching is a net loss of the metal. Such rates assume an endless supply of gas. Self-limited growth needn't be saturated, since the cycle may clear the residues that stop a reactant by itself. A window is where growth is self-limited, the metal's share of the deposit is within 9 at.% of the film's, the precursor doesn't go on depositing with its residues, and no foreign solid is named. One is named only if it's favoured at the end of every dose (in unlimited growth, of the precursor's), among the elements and the incomplete set of compounds, nearly all binary, that were calculated. The face also has to hold over one atom a nm² of each of its foreign elements, even if only in whole ligands, so a solid may be favoured within a window too. Of several, the one that gains most for each of its atoms is named, though another may be more stable. Where the cycles swing, and no solid passes that test in all of them, one that passes it in over half of them is named. Wherever growth passed those tests as self-limited, up to five cycles were also run with the precursor's dose 100 times as long, and likewise with that of any co-reactant with Al or Zn. The precursor's part of a deposit is its metal, and that co-reactant's is all the rest. Unless that part was then under 4.5 atoms a nm², or under 7.5 times the usual growth, whole runs followed with the dose 10 and 100 times as long, and one that swings gives its mean. A rise from one length to the next is steep if each usual dose's length adds over 0.15 atoms a nm², and over a quarter of the usual growth. Growth doesn't count as self-limited where that part passes 45 atoms a nm² (80 for the precursor on a metal, with a co-reactant of Si or B, or with one of Al or Zn where the precursor alone deposits under 0.15) with or after a steep rise, even if it then levels off. Where the hundredfold dose gave under 45, but over 13.5 and over 22.5 times the usual growth, a dose 1,000 times as long was run too, which counts only if its own rise is steep. All those runs start from the clean face, which a longer dose can poison sooner, so a rise can be missed. The amounts are given up to 400 °C, and not for the further runs. All four functionals put every checked deposition from a halide, a carbonyl or RuO4 too far uphill, by about half of its enthalpy's mean size, so a lack of growth, or etching, may be false even where they agree.", "doubt": "In rev-vdW-DF2 the equations couldn't be integrated at some temperatures up to 400 °C, which count as giving no growth. AlF or AlF3 or ZrF3 leaves as fast as its vapour pressure in the model allows at 275 to 350 °C in rev-vdW-DF2; 425 °C in r²SCAN+rVV10; 350 and 450 to 475 °C in optB88-vdW. That rate is an upper bound, and the pressure can be several powers of ten off, so any etching, onset or end of growth there is unsure. In rev-vdW-DF2 ZrF4's dose is over 10,000 times its vapour pressure at 50 to 225 °C, so it would probably just condense there. The model doesn't let it, so any growth there may be false. At 325 °C in r²SCAN+rVV10 the cycles don't settle, but swing, and their mean is given. Such swings need the model's uniform layer, and may not be real. Near or below the simulated amounts of N*, DFT's layers rebuild the face or react, so their saturation is unsure, and a real face may go on reacting.", "rev-vdW-DF2": {"outcomes": {"50 to 175 °C": "no growth of ZrAl3, with solid ZrN favoured", "200 to 225 °C": "no growth of ZrAl3, with solid AlN favoured", "250 °C": "no growth of ZrAl3, with solid ZrN favoured", "275 °C": "no growth of ZrAl3, with solid AlN favoured", "300 °C": "the cycles deposit an excess of the co-reactant's metal, with solid AlN favoured", "325 °C": "growth, off the film's composition, with solid AlN favoured; the deposit rises steeply with a longer dose of Al(N(CH3)2)3, to several layers", "350 °C": "the cycles deposit an excess of the co-reactant's metal, off the film's composition, with solid AlN favoured; the co-reactant by itself, from the clean face, goes on depositing its own metal", "375 to 525 °C": "the equations couldn't be integrated", "550 to 575 °C": "the cycles deposit an excess of the co-reactant's metal, off the film's composition, with solid AlN favoured; a dose converts or removes nearly all of the main solid within reach, so the amounts may depend on that assumed depth; the co-reactant by itself, from the clean face, goes on depositing its own metal", "600 to 650 °C": "the cycles deposit an excess of the co-reactant's metal, off the film's composition; a dose converts or removes nearly all of the main solid within reach, so the amounts may depend on that assumed depth; the co-reactant by itself, from the clean face, goes on depositing its own metal"}, "°C": [100, 150, 200, 250, 300, 350], "Zr in a cycle": [0, 0, 0.035, 0.011, 0.089, 1.3], "Al in a cycle": [0, 0, 0.1, 0.0082, 4.6, 110], "Zr from the precursor alone": [0, 0, 0, 0, 0, 0], "atoms from Al(N(CH3)2)3 alone, in one dose after a long exposure of the clean face": [0, 0, 0, -0.17, 0.011, 13], "atoms a nm² in a cycle with longer doses of Al(N(CH3)2)3": {"325 °C, where a longer dose's amounts are still changing": {"times as long": [1, 10, 100], "Zr": [0.32, 0.34, 0.29], "Al": [28, 160, 550]}}, "still_changing_in_the_last_cycle": "225 to 250 °C", "where_the_film_loses_almost_only_Al,_which_can't_last": "125 °C", "at_275_°C_where_the_cycles_give_no_growth": {"left_on_each_nm2": {"N*": 10, "Al*": 10, "C2H2*": 3.5, "CH2*": 0.67}, "most_limiting_step": "AlF* → AlF(g), in the dose and purge of ZrF4. Its barrier on the bare face is 1.65 eV. Made ten times faster both ways, it raises the growth a few cycles later from 0.027 to 0.16, the most of 32 tried that pile up no residue. Over the last 20 of 200 more cycles the mean growth is 0.12 with that haste, and 0.027 without. The gas's vapour pressure may be what limits it."}}, "r²SCAN+rVV10": {"outcomes": {"50 to 75 °C": "no growth of ZrAl3, with solid AlF3 favoured", "100 to 175 °C": "no growth of ZrAl3, with solid AlN favoured", "200 to 225 °C": "no growth of ZrAl3, with solid ZrC favoured", "250 °C": "self-limited growth, with solid ZrC favoured", "275 °C": "no growth of ZrAl3, with solid AlN favoured; the co-reactant by itself, from the clean face, goes on depositing its own metal", "300 °C": "no growth of ZrAl3, with solid AlN favoured", "325 °C": "the cycles deposit an excess of the co-reactant's metal, with solid AlN favoured", "350 °C": "growth, off the film's composition, with solid AlN favoured; the deposit rises steeply with a longer dose of Al(N(CH3)2)3, to several layers", "375 °C": "the cycles deposit an excess of the co-reactant's metal, off the film's composition, with solid AlN favoured", "400 to 425 °C": "the cycles deposit an excess of the co-reactant's metal, off the film's composition, with solid AlN favoured; the co-reactant by itself, from the clean face, goes on depositing its own metal", "450 to 600 °C": "the equations couldn't be integrated", "625 to 650 °C": "the cycles deposit an excess of the co-reactant's metal, off the film's composition, with solid AlN favoured; a dose converts or removes nearly all of the main solid within reach, so the amounts may depend on that assumed depth; the co-reactant by itself, from the clean face, goes on depositing its own metal"}, "°C": [100, 150, 200, 250, 300, 350, 400], "Zr in a cycle": [0, 0, 0.014, 0.15, 0, 0.3, 0.23], "Al in a cycle": [0, 0, 0.014, 0.32, 0.0095, 20, 290], "Zr from the precursor alone": [0, 0, 0, 0, 0, 0, 0], "atoms from Al(N(CH3)2)3 alone, in one dose after a long exposure of the clean face": [0, 0, 0, 0.12, 0, 0, 91], "atoms a nm² in a cycle with longer doses of Al(N(CH3)2)3": {"250 °C": {"times as long": [1, 10, 100], "Zr": [0.15, 0.38, 0.76], "Al": [0.32, 1.1, 5.0]}, "350 °C": {"times as long": [1, 10, 100], "Zr": [0.3, 0.3, 0.34], "Al": [20, 290, 740]}}, "still_changing_in_the_last_cycle": "275 °C", "earlier_cycles_that_did_grow_where_the_last_doesn't,_if_ten_or_more": {"275 °C": 58, "300 °C": 30}, "where_the_layer_swings_from_cycle_to_cycle_so_that_the_last_ones'_mean_is_given": "325 and 425 °C", "at_225_°C_where_the_cycles_give_no_growth": {"left_on_each_nm2": {"N(CH3)2*": 1.8, "Al(N(CH3)2)2*": 1.1, "Al(N(CH3)2)2F*": 0.86, "ZrF*": 0.54}, "most_limiting_step": "Al(N(CH3)2)2F* → Al(N(CH3)2)2F(g), in the dose and purge of Al(N(CH3)2)3. Its barrier on the bare face is 3.34 eV. Made ten times faster both ways, it raises the growth a few cycles later from 0.045 to 0.094, the most of 12 tried that pile up no residue. Over the last 20 of 200 more cycles the mean growth is 0.095 with that haste, and 0.045 without."}}, "optB88-vdW": {"outcomes": {"50 to 125 °C": "no growth of ZrAl3, with solid ZrN favoured", "150 to 225 °C": "no growth of ZrAl3, with solid AlN favoured", "250 to 325 °C": "no growth of ZrAl3, with solid ZrN favoured", "350 °C": "self-limited growth, with solid AlN favoured", "375 °C": "growth, with solid AlN favoured; the deposit rises steeply with a longer dose of Al(N(CH3)2)3, to several layers", "400 to 425 °C": "growth, with solid AlN favoured; a dose converts or removes nearly all of the main solid within reach, so the amounts may depend on that assumed depth; the co-reactant by itself, from the clean face, goes on depositing its own metal", "450 °C": "growth, off the film's composition, with solid AlN favoured; a dose converts or removes nearly all of the main solid within reach, so the amounts may depend on that assumed depth; the co-reactant by itself, from the clean face, goes on depositing its own metal", "475 °C": "the cycles deposit an excess of the co-reactant's metal, off the film's composition, with solid AlN favoured; a dose converts or removes nearly all of the main solid within reach, so the amounts may depend on that assumed depth; the co-reactant by itself, from the clean face, goes on depositing its own metal", "500 to 525 °C": "the cycles deposit an excess of the co-reactant's metal, off the film's composition, with solid C favoured; a dose converts or removes nearly all of the main solid within reach, so the amounts may depend on that assumed depth; the co-reactant by itself, from the clean face, goes on depositing its own metal", "550 to 600 °C": "the cycles deposit an excess of the co-reactant's metal, off the film's composition, with solid AlN favoured; a dose converts or removes nearly all of the main solid within reach, so the amounts may depend on that assumed depth; the co-reactant by itself, from the clean face, goes on depositing its own metal", "625 °C": "the cycles deposit an excess of the co-reactant's metal, off the film's composition, with solid ZrN favoured; a dose converts or removes nearly all of the main solid within reach, so the amounts may depend on that assumed depth; the co-reactant by itself, from the clean face, goes on depositing its own metal", "650 °C": "the cycles deposit an excess of the co-reactant's metal, off the film's composition; a dose converts or removes nearly all of the main solid within reach, so the amounts may depend on that assumed depth; the co-reactant by itself, from the clean face, goes on depositing its own metal"}, "°C": [100, 150, 200, 250, 300, 350, 400], "Zr in a cycle": [0, 0, 0.059, 0, 0, 1.0, 2.9], "Al in a cycle": [0, 0.0095, 0.18, -0.0057, -0.011, 3.1, 8.9], "Zr from the precursor alone": [0, 0, 0, 0, 0, 0, 0], "atoms from Al(N(CH3)2)3 alone, in one dose after a long exposure of the clean face": [0, 0, 0.011, -0.32, 0, 0, 2.3], "atoms a nm² in a cycle with longer doses of Al(N(CH3)2)3": {"375 °C": {"times as long": [1, 10, 100], "Zr": [1.7, 2.0, 4.0], "Al": [5.2, 6.0, 90]}}, "still_changing_in_the_last_cycle": "225, 275 and 325 °C", "earlier_cycles_that_did_grow_where_the_last_doesn't,_if_ten_or_more": {"275 °C": 12, "300 °C": 18, "325 °C": 11}, "at_325_°C_where_the_cycles_give_no_growth": {"left_on_each_nm2": {"N*": 10, "C*": 0.99, "CH*": 0.31, "F*": 0.064}, "most_limiting_step": "HCN* → HCN(g), in the dose and purge of ZrF4. Its barrier on the bare face is 1.86 eV. Made ten times faster both ways, it raises the growth a few cycles later from 0.0051 to 0.69, the most of 26 tried that pile up no residue. Over the last 20 of 200 more cycles the mean growth is 0.71 with that haste, and 0.0038 without."}}, "RPBE": {"outcomes": {"50 °C": "no growth of ZrAl3", "75 to 100 °C": "no growth of ZrAl3, with solid ZrN favoured", "125 to 150 °C": "no growth of ZrAl3, with solid ZrC favoured", "175 °C": "no growth of ZrAl3, with solid AlN favoured", "200 to 275 °C": "no growth of ZrAl3; the co-reactant by itself, from the clean face, goes on depositing its own metal", "300 °C": "growth; the co-reactant by itself, from the clean face, goes on depositing its own metal", "325 to 600 °C": "the cycles deposit an excess of the co-reactant's metal, off the film's composition; a dose converts or removes nearly all of the main solid within reach, so the amounts may depend on that assumed depth; the co-reactant by itself, from the clean face, goes on depositing its own metal", "625 to 650 °C": "the cycles deposit an excess of the co-reactant's metal; a dose converts or removes nearly all of the main solid within reach, so the amounts may depend on that assumed depth; the co-reactant by itself, from the clean face, goes on depositing its own metal"}, "°C": [100, 150, 200, 250, 300, 350, 400], "Zr in a cycle": [0, 0, 0, 0.1, 0.32, 4.3, 4.6], "Al in a cycle": [-0.027, -0.024, 0.66, 0.31, 0.94, 800, 960], "Zr from the precursor alone": [0, 0, 0, 0, 0, 0, -0.0086], "atoms from Al(N(CH3)2)3 alone, in one dose after a long exposure of the clean face": [0, 0, 0.27, 0.76, 140, 640, 930], "still_changing_in_the_last_cycle": "125, 175 and 300 to 325 °C", "where_the_film_loses_almost_only_Al,_which_can't_last": "50 to 100 and 150 °C", "at_275_°C_where_the_cycles_give_no_growth": {"left_on_each_nm2": {"Al*": 2.4, "ZrF*": 0.093, "N*": 0.058}, "most_limiting_step": "N(CH3)2* → CH3NCH2* + H*, in the dose and purge of Al(N(CH3)2)3. Its barrier on the bare face is 1.46 eV. Made ten times faster both ways, it raises the growth a few cycles later from 0.12 to 0.58, the most of 14 tried that pile up no residue. Over the last 20 of 200 more cycles the mean growth is 0.59 with that haste, and 0.12 without."}}, "rev-vdW-DF2, if every adsorbate crowds every other": {"50 to 75 °C": "no growth of ZrAl3, with solid ZrN favoured", "100 °C": "no growth of ZrAl3, with solid ZrC favoured", "125 to 150 °C": "no growth of ZrAl3, with solid ZrN favoured", "175 °C": "no growth of ZrAl3", "200 °C": "no growth of ZrAl3, with solid ZrN favoured", "225 °C": "no growth of ZrAl3, with solid ZrC favoured", "250 to 275 °C": "no growth of ZrAl3, with solid ZrN favoured", "300 °C": "no growth of ZrAl3, with solid AlN favoured", "325 to 450 °C": "no growth of ZrAl3, with solid ZrN favoured", "475 °C": "self-limited growth, off the film's composition, with solid ZrN favoured", "500 °C": "self-limited growth, off the film's composition, with solid ZrN favoured; a dose converts or removes nearly all of the main solid within reach, so the amounts may depend on that assumed depth", "525 to 575 °C": "self-limited growth, with solid ZrN favoured; a dose converts or removes nearly all of the main solid within reach, so the amounts may depend on that assumed depth", "600 °C": "self-limited growth; a dose converts or removes nearly all of the main solid within reach, so the amounts may depend on that assumed depth", "625 to 650 °C": "the cycles deposit an excess of the co-reactant's metal, off the film's composition; a dose converts or removes nearly all of the main solid within reach, so the amounts may depend on that assumed depth; the co-reactant by itself, from the clean face, goes on depositing its own metal"}, "rev-vdW-DF2, if a metal atom can join or leave the film with one halogen, as at a kink": {"50 to 125 °C": "no growth of ZrAl3, with solid ZrN favoured", "150 to 175 °C": "no growth of ZrAl3, with solid ZrC favoured", "200 °C": "self-limited growth, off the film's composition, with solid ZrC favoured", "225 °C": "no growth of ZrAl3, with solid ZrC favoured", "250 °C": "no growth of ZrAl3, with solid ZrN favoured", "275 to 300 °C": "self-limited growth, with solid AlN favoured", "325 °C": "growth, off the film's composition, with solid AlN favoured; the deposit rises steeply with a longer dose of Al(N(CH3)2)3, to several layers", "350 °C": "the cycles deposit an excess of the co-reactant's metal, off the film's composition, with solid AlN favoured; a dose converts or removes nearly all of the main solid within reach, so the amounts may depend on that assumed depth; the co-reactant by itself, from the clean face, goes on depositing its own metal", "375 to 525 °C": "the equations couldn't be integrated", "550 to 575 °C": "the cycles deposit an excess of the co-reactant's metal, off the film's composition, with solid AlN favoured; a dose converts or removes nearly all of the main solid within reach, so the amounts may depend on that assumed depth; the co-reactant by itself, from the clean face, goes on depositing its own metal", "600 to 650 °C": "the cycles deposit an excess of the co-reactant's metal, off the film's composition; a dose converts or removes nearly all of the main solid within reach, so the amounts may depend on that assumed depth; the co-reactant by itself, from the clean face, goes on depositing its own metal"}}, "one_simulated_cycle": {"about": "Cycle 19 of rev-vdW-DF2's simulation at 325 °C, on each nm². Only the largest amounts are given.", "doses": [{"dose": "ZrF4", "gases_given_off_less_taken_up": {"AlF(g)": 1.3, "ZrF4(g)": -0.32, "H2(g)": 0.25, "C2H2(g)": 0.034, "HCN(g)": 0.018, "AlHF2(g)": 0.0054}, "left_after_its_purge": {"Al*": 10, "N*": 10, "C*": 1.2, "C2*": 0.78, "CH*": 0.4}, "change_in_solids": {"Al(s)": -2.2, "ZrAl3(s)": 0.32}}, {"dose": "Al(N(CH3)2)3", "gases_given_off_less_taken_up": {"CH3NCH2(g)": 590, "AlH(N(CH3)2)2(g)": 500, "Al(N(CH3)2)3(g)": -480, "H2(g)": 46, "[Al(N(CH3)2)3]2(g)": -24, "HCN(g)": 1.7, "C2H2(g)": 0.85}, "left_after_its_purge": {"Al*": 10, "N*": 10, "C*": 1.1, "C2*": 0.75, "CH*": 0.39, "CN*": 0.26}, "change_in_solids": {"Al(s)": 29}}, {"dose": "H2", "gases_given_off_less_taken_up": {"H2(g)": -0.37, "HCN(g)": 0.29, "C2H4(g)": 0.082, "CH4(g)": 0.0079}, "left_after_its_purge": {"Al*": 10, "N*": 10, "C*": 1.1, "C2*": 0.64, "CH*": 0.45, "C2H2*": 0.26}, "change_in_solids": {}}]}, "simulated_window_up_to_400_°C": {"rev-vdW-DF2": "none", "r²SCAN+rVV10": "none", "optB88-vdW": "none", "RPBE": "none", "agreement": "No functional has one.", "rev-vdW-DF2, if every adsorbate crowds every other": "none", "rev-vdW-DF2, if a metal atom can join or leave the film with one halogen, as at a kink": "none", "self-limited growth, without the window's other conditions": {"rev-vdW-DF2": "none", "r²SCAN+rVV10": "250 °C", "optB88-vdW": "350 °C", "RPBE": "none"}}}